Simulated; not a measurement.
{"series": "Ions by the loss of X from SiBrX3, in the gas", "what_changes": "the ligand X", "about": "These values are gathered from the members' own records, and the series may have further members that aren't given here. A pair of members is compared in the methods that have both. The methods disagree on it if two put it in opposite orders, each by more than any stated margin, and it's otherwise too close to tell if one is within that margin. Signs are counted likewise. A percentage is null where the mean size is within the margin. Agreement between methods doesn't show that they're right.", "quantities": [{"quantity": "the threshold at 0 K of dissociative attachment, with the electron on what is lost, in eV", "methods_and_checks": ["A threshold is the least energy that an electron has to bring for the parts at rest, with no barrier or resonance calculated, and a negative one means that the step gives out energy. Single points in PySCF, in a triple-zeta basis with diffuse functions (quadruple zeta for CCSD(T)), on ωB97X-D3(BJ) structures, with a shared spin–orbit shift and, unless the value is vertical, zero-point energy. A member may never have been made. Each ion has the lowest form that any start reached. Other isomers weren't searched for, and may lie lower. Thresholds of attachment aren't checked against measurements."], "members": [{"member": "e⁻ + SiH3Br → SiH2Br + H⁻ (X = H)", "ωB97M-V": 3.11, "PBE0-D3(BJ)": 3.07, "r²SCAN-D4": 2.98, "B2GP-PLYP-D3(BJ)": 3.26, "CCSD(T)": 3.15}, {"member": "e⁻ + SiMe3Br → SiMe2Br + CH3⁻ (X = Me)", "ωB97M-V": 3.95, "PBE0-D3(BJ)": 3.85, "r²SCAN-D4": 3.73, "B2GP-PLYP-D3(BJ)": 3.88, "CCSD(T)": 3.87}, {"member": "e⁻ + SiF3Br → SiF2Br + F⁻ (X = F)", "ωB97M-V": 3.5, "PBE0-D3(BJ)": 3.32, "r²SCAN-D4": 3.36, "B2GP-PLYP-D3(BJ)": 3.4, "CCSD(T)": 3.55}, {"member": "e⁻ + SiCl3Br → SiCl2Br + Cl⁻ (X = Cl)", "ωB97M-V": 1.09, "PBE0-D3(BJ)": 0.97, "r²SCAN-D4": 0.9, "B2GP-PLYP-D3(BJ)": 1.02, "CCSD(T)": 1.1}, {"member": "e⁻ + SiBrI3 → SiBrI2 + I⁻ (X = I)", "ωB97M-V": -0.1, "PBE0-D3(BJ)": -0.15, "r²SCAN-D4": -0.3, "B2GP-PLYP-D3(BJ)": -0.07, "CCSD(T)": -0.15}, {"member": "e⁻ + SiBr(NMe2)3 → SiBr(NMe2)2 + NMe2⁻ (X = NMe2, dimethylamido)", "ωB97M-V": 3.77, "PBE0-D3(BJ)": 3.54, "r²SCAN-D4": 3.35, "B2GP-PLYP-D3(BJ)": 3.68}, {"member": "e⁻ + SiBr(OMe)3 → SiBr(OMe)2 + OCH3⁻ (X = OMe, methoxo)", "ωB97M-V": 3.74, "PBE0-D3(BJ)": 3.49, "r²SCAN-D4": 3.43, "B2GP-PLYP-D3(BJ)": 3.66, "CCSD(T)": 3.75}], "agreement": {"margin": 0.05, "all methods": {"on_each_member's_sign": {"agree": 7, "disagree": 0}, "on_each_pair's_order": {"agree": 19, "disagree": 0, "too_close_to_tell": 2}}, "PBE0-D3(BJ) against ωB97M-V": {"on_each_member's_sign": {"agree": 7, "disagree": 0}, "on_each_pair's_order": {"agree": 20, "disagree": 0, "too_close_to_tell": 1}, "mean_difference": -0.139, "mean_absolute_difference_as_percent_of_the_mean_size": 5.0, "mean_absolute_difference_in_changes_between_members_as_percent_of_their_mean_size": 5.9}, "r²SCAN-D4 against ωB97M-V": {"on_each_member's_sign": {"agree": 7, "disagree": 0}, "on_each_pair's_order": {"agree": 19, "disagree": 0, "too_close_to_tell": 2}, "mean_difference": -0.23, "mean_absolute_difference_as_percent_of_the_mean_size": 8.4, "mean_absolute_difference_in_changes_between_members_as_percent_of_their_mean_size": 6.8}, "B2GP-PLYP-D3(BJ) against ωB97M-V": {"on_each_member's_sign": {"agree": 7, "disagree": 0}, "on_each_pair's_order": {"agree": 20, "disagree": 0, "too_close_to_tell": 1}, "mean_difference": -0.0329, "mean_absolute_difference_as_percent_of_the_mean_size": 3.1, "mean_absolute_difference_in_changes_between_members_as_percent_of_their_mean_size": 5.5}, "CCSD(T) against ωB97M-V": {"on_each_member's_sign": {"agree": 6, "disagree": 0}, "on_each_pair's_order": {"agree": 15, "disagree": 0}, "mean_difference": -0.00333, "mean_absolute_difference_as_percent_of_the_mean_size": 1.5, "mean_absolute_difference_in_changes_between_members_as_percent_of_their_mean_size": 3.2}}}, {"quantity": "the threshold at 0 K of dissociative ionisation, in eV", "methods_and_checks": ["A threshold is the least energy that an electron has to bring for the parts at rest, with no barrier or resonance calculated, and a negative one means that the step gives out energy. Single points in PySCF, in a triple-zeta basis with diffuse functions (quadruple zeta for CCSD(T)), on ωB97X-D3(BJ) structures, with a shared spin–orbit shift and, unless the value is vertical, zero-point energy. A member may never have been made. Each ion has the lowest form that any start reached. Other isomers weren't searched for, and may lie lower. The check that follows covers only the members that are marked as within it. On 16 measured thresholds of dissociative ionisation (of halomethanes, three hydrides and three carbonyls), ωB97M-V is off by a mean of 0.25 eV (2.1%), which passes the limit of 3% that was set beforehand, as do its trends."], "members": [{"member": "e⁻ + SiH3Br → SiH2Br⁺ + H + 2 e⁻ (X = H)", "ωB97M-V": 11.56, "PBE0-D3(BJ)": 11.53, "r²SCAN-D4": 11.6, "B2GP-PLYP-D3(BJ)": 11.5, "CCSD(T)": 11.63}, {"member": "e⁻ + SiMe3Br → SiMe2Br⁺ + CH3 + 2 e⁻ (X = Me)", "ωB97M-V": 10.56, "PBE0-D3(BJ)": 10.5, "r²SCAN-D4": 10.37, "B2GP-PLYP-D3(BJ)": 10.48, "CCSD(T)": 10.64}, {"member": "e⁻ + SiF3Br → SiF2Br⁺ + F + 2 e⁻ (X = F)", "ωB97M-V": 15.13, "PBE0-D3(BJ)": 15.04, "r²SCAN-D4": 15.17, "B2GP-PLYP-D3(BJ)": 15.12, "CCSD(T)": 15.25}, {"member": "e⁻ + SiCl3Br → SiCl2Br⁺ + Cl + 2 e⁻ (X = Cl)", "ωB97M-V": 12.35, "PBE0-D3(BJ)": 12.35, "r²SCAN-D4": 12.35, "B2GP-PLYP-D3(BJ)": 12.27, "CCSD(T)": 12.36}, {"member": "e⁻ + SiBrI3 → SiBrI2⁺ + I + 2 e⁻ (X = I)", "ωB97M-V": 10.14, "PBE0-D3(BJ)": 10.23, "r²SCAN-D4": 10.13, "B2GP-PLYP-D3(BJ)": 10.13, "CCSD(T)": 10.1}, {"member": "e⁻ + SiBr(NMe2)3 → SiBr(NMe2)2⁺ + NMe2 + 2 e⁻ (X = NMe2, dimethylamido)", "ωB97M-V": 9.93, "PBE0-D3(BJ)": 9.8, "r²SCAN-D4": 9.65, "B2GP-PLYP-D3(BJ)": 9.85}, {"member": "e⁻ + SiBr(OMe)3 → SiBr(OMe)2⁺ + OCH3 + 2 e⁻ (X = OMe, methoxo)", "ωB97M-V": 11.73, "PBE0-D3(BJ)": 11.6, "r²SCAN-D4": 11.58, "B2GP-PLYP-D3(BJ)": 11.72, "CCSD(T)": 11.87}], "agreement": {"margin": 0.05, "all methods": {"on_each_member's_sign": {"agree": 7, "disagree": 0}, "on_each_pair's_order": {"agree": 20, "disagree": 0, "too_close_to_tell": 1}}, "PBE0-D3(BJ) against ωB97M-V": {"on_each_member's_sign": {"agree": 7, "disagree": 0}, "on_each_pair's_order": {"agree": 21, "disagree": 0}, "mean_difference": -0.05, "mean_absolute_difference_as_percent_of_the_mean_size": 0.7, "mean_absolute_difference_in_changes_between_members_as_percent_of_their_mean_size": 4.6}, "r²SCAN-D4 against ωB97M-V": {"on_each_member's_sign": {"agree": 7, "disagree": 0}, "on_each_pair's_order": {"agree": 20, "disagree": 0, "too_close_to_tell": 1}, "mean_difference": -0.0786, "mean_absolute_difference_as_percent_of_the_mean_size": 0.9, "mean_absolute_difference_in_changes_between_members_as_percent_of_their_mean_size": 7.4}, "B2GP-PLYP-D3(BJ) against ωB97M-V": {"on_each_member's_sign": {"agree": 7, "disagree": 0}, "on_each_pair's_order": {"agree": 21, "disagree": 0}, "mean_difference": -0.0471, "mean_absolute_difference_as_percent_of_the_mean_size": 0.4, "mean_absolute_difference_in_changes_between_members_as_percent_of_their_mean_size": 2.0}, "CCSD(T) against ωB97M-V": {"on_each_member's_sign": {"agree": 6, "disagree": 0}, "on_each_pair's_order": {"agree": 15, "disagree": 0}, "mean_difference": 0.0633, "mean_absolute_difference_as_percent_of_the_mean_size": 0.6, "mean_absolute_difference_in_changes_between_members_as_percent_of_their_mean_size": 4.1}}}, {"quantity": "the threshold at 0 K of dissociative attachment, with the electron on what remains, in eV", "methods_and_checks": ["A threshold is the least energy that an electron has to bring for the parts at rest, with no barrier or resonance calculated, and a negative one means that the step gives out energy. Single points in PySCF, in a triple-zeta basis with diffuse functions (quadruple zeta for CCSD(T)), on ωB97X-D3(BJ) structures, with a shared spin–orbit shift and, unless the value is vertical, zero-point energy. A member may never have been made. Each ion has the lowest form that any start reached. Other isomers weren't searched for, and may lie lower. Thresholds of attachment aren't checked against measurements."], "members": [{"member": "e⁻ + SiH3Br → SiH2Br⁻ + H (X = H)", "ωB97M-V": 1.8, "PBE0-D3(BJ)": 1.76, "r²SCAN-D4": 1.83, "B2GP-PLYP-D3(BJ)": 1.88, "CCSD(T)": 1.86}, {"member": "e⁻ + SiMe3Br → SiMe2Br⁻ + CH3 (X = Me)", "ωB97M-V": 2.27, "PBE0-D3(BJ)": 2.27, "r²SCAN-D4": 2.16, "B2GP-PLYP-D3(BJ)": 2.26, "CCSD(T)": 2.22}, {"member": "e⁻ + SiF3Br → SiF2Br⁻ + F (X = F)", "ωB97M-V": 3.95, "PBE0-D3(BJ)": 3.91, "r²SCAN-D4": 4.12, "B2GP-PLYP-D3(BJ)": 4.07, "CCSD(T)": 4.14}, {"member": "e⁻ + SiCl3Br → SiCl2Br⁻ + Cl (X = Cl)", "ωB97M-V": 1.58, "PBE0-D3(BJ)": 1.62, "r²SCAN-D4": 1.7, "B2GP-PLYP-D3(BJ)": 1.61, "CCSD(T)": 1.62}, {"member": "e⁻ + SiBrI3 → SiBrI2⁻ + I (X = I)", "ωB97M-V": -0.48, "PBE0-D3(BJ)": -0.26, "r²SCAN-D4": -0.3, "B2GP-PLYP-D3(BJ)": -0.29, "CCSD(T)": -0.42}, {"member": "e⁻ + SiBr(NMe2)3 → SiBr(NMe2)2⁻ + NMe2 (X = NMe2, dimethylamido)", "ωB97M-V": 2.34, "PBE0-D3(BJ)": 2.3, "r²SCAN-D4": 2.18, "B2GP-PLYP-D3(BJ)": 2.45}, {"member": "e⁻ + SiBr(OMe)3 → SiBr(OMe)2⁻ + OCH3 (X = OMe, methoxo)", "ωB97M-V": 2.88, "PBE0-D3(BJ)": 2.81, "r²SCAN-D4": 2.84, "B2GP-PLYP-D3(BJ)": 3.06, "CCSD(T)": 3.07}], "agreement": {"margin": 0.05, "all methods": {"on_each_member's_sign": {"agree": 7, "disagree": 0}, "on_each_pair's_order": {"agree": 20, "disagree": 0, "too_close_to_tell": 1}}, "PBE0-D3(BJ) against ωB97M-V": {"on_each_member's_sign": {"agree": 7, "disagree": 0}, "on_each_pair's_order": {"agree": 20, "disagree": 0, "too_close_to_tell": 1}, "mean_difference": 0.01, "mean_absolute_difference_as_percent_of_the_mean_size": 2.9, "mean_absolute_difference_in_changes_between_members_as_percent_of_their_mean_size": 6.5}, "r²SCAN-D4 against ωB97M-V": {"on_each_member's_sign": {"agree": 7, "disagree": 0}, "on_each_pair's_order": {"agree": 20, "disagree": 0, "too_close_to_tell": 1}, "mean_difference": 0.0271, "mean_absolute_difference_as_percent_of_the_mean_size": 5.3, "mean_absolute_difference_in_changes_between_members_as_percent_of_their_mean_size": 10.6}, "B2GP-PLYP-D3(BJ) against ωB97M-V": {"on_each_member's_sign": {"agree": 7, "disagree": 0}, "on_each_pair's_order": {"agree": 21, "disagree": 0}, "mean_difference": 0.1, "mean_absolute_difference_as_percent_of_the_mean_size": 4.7, "mean_absolute_difference_in_changes_between_members_as_percent_of_their_mean_size": 5.7}, "CCSD(T) against ωB97M-V": {"on_each_member's_sign": {"agree": 6, "disagree": 0}, "on_each_pair's_order": {"agree": 15, "disagree": 0}, "mean_difference": 0.0817, "mean_absolute_difference_as_percent_of_the_mean_size": 4.6, "mean_absolute_difference_in_changes_between_members_as_percent_of_their_mean_size": 6.2}}}]}